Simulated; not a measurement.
{"formula": "Sn3GeO8", "space_group": "Immm", "property": "quasiparticle band gap", "method": {"name": "G₀W₀ from r²SCAN, without phonons or spin–orbit coupling, but for the values that name the coupling", "program": "dft", "known_error": "In our tests on 25 oxides such as SnO₂, CaO and LaAlO₃, G₀W₀ from r²SCAN missed 12 measured band gaps by 0.4 eV on average, either way, and lay 0.3 above 13 edges of absorption."}, "notes": ["For the gap with spin–orbit coupling, each band edge is moved as the coupling moves it in r²SCAN.", "Excitons absorb light below this gap: by some tens of meV in a covalent semiconductor, by up to several tenths of an eV in an oxide, and by 1 to 4 eV where molecular ions or separate groups, such as NO₂⁻ or VO₄³⁻, hold them.", "The DFT code gives the quasiparticle levels, and our own scripts extrapolate them in plane waves and k-points and interpolate them onto a denser mesh of k-points."], "values": {"band_gap_eV": 3.37, "gap_type": "direct", "valence_top_at": "Γ", "conduction_bottom_at": "Γ", "least_direct_gap_eV": 3.37, "numerical_error_eV": 0.07, "quasiparticle_weight_at_valence_top": 0.77, "quasiparticle_weight_at_conduction_bottom": 0.84, "gap_between_the_same_states_in_r²SCAN_eV": 1.77, "gap_between_the_same_states_with_bare_exchange_eV": 11.5, "band_gap_with_spin_orbit_eV": 3.37, "least_direct_gap_with_spin_orbit_eV": 3.37}, "structure": {"cell": {"a": 6.239, "b": 6.609, "c": 6.627}, "sites": [["Sn", "2a", 0, 0, 0], ["Sn", "4f", 0.2494, 0.5, 0], ["Ge", "2b", 0, 0.5, 0.5], ["O", "4g", 0, 0.3028, 0], ["O", "4h", 0, 0.2028, 0.5], ["O", "8m", 0.2675, 0, 0.1874]], "relaxed_in": "r²SCAN", "starting_structure": "an ordered model of a disordered alloy, made by putting other elements into a structure from the Materials Project or the Crystallography Open Database and relaxing it with the learned potential PET-OMat"}, "ground_state": {"method": "r²SCAN", "program": "dft", "energy_above_hull_meV_per_atom": 35, "band_gap_eV": 1.77, "band_gap_with_spin_orbit_eV": 1.78, "magnetic_order": "none"}, "notes_on_the_results": {"notes": ["On 45 k-points, with the screening and the empty bands cut off at 100 eV, G₀W₀'s gap is an unconverged 3.00 eV. Extrapolating the mesh, from 27 and 45 points, changes that by 0.00 eV. Extrapolating the basis, by runs with harder PAW files and cutoffs of up to 260 eV on a coarser mesh, and by a remainder that is fitted to higher cutoffs in small cells, changes it by +0.37 eV. The numerical error is about ±0.07 eV, mostly from the basis.", "Spin–orbit coupling changes r²SCAN's gap by under 0.02 eV."]}, "run_times": {"this_property": ["G₀W₀@r²SCAN quasiparticle energies with their ground state, 6 runs (12 atoms): from 6 s (4 k-points, 362 bands, 100 eV screening cutoff) to 46 s (4 k-points, 1,365 bands, 260 eV screening cutoff) on 4 vCPUs, summing to 2.2 min.", "r²SCAN single point with band energies (12 atoms, 4×4×4 k-mesh, bands at 13 k-points): 8 s on 4 vCPUs (Intel Xeon).", "r²SCAN+SOC single point with band energies (12 atoms, 4×4×4 k-mesh, with a search for the band edges over many further k-points): 8 s on 16 vCPUs (AMD EPYC).", "Together these used 12 vCPU-minutes."]}}